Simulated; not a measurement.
{"formula": "K3ScCr2Se6", "space_group": "C2/m", "property": "relaxed structure and formation energy", "method": {"name": "r²SCAN", "program": "dft", "known_error": "On compounds other than oxides and halides in our tests, it missed measured formation enthalpies by 0.06 eV per atom and volumes by 1.6% on average. Its competing phases and elements may have used any of our builds. Put on one zero, their energies agreed within 0.13 meV per atom in nine of ten, but about one magnetic run in fifty ended in another state."}, "notes": ["A learned potential took the relaxation's first steps, and DFT finished it. No distortion of lower symmetry was looked for, except any that an order of spins or orbitals brings, so the crystal may be unstable against one.", "The hull is built from a list of measured and predicted phases of these elements, in the same method. Most of those were relaxed by a learned potential and then loosely by DFT, which in a few left the potential's cell as it was.", "In our tests the cohesive energies of 22 transition metals missed by 0.4 eV per atom on average, and a compound carries its elements' errors in proportion.", "A label such as K1 counts that element's sites, in the structure's order.", "Our list of phases has no other structure of this formula, so none was compared.", "r²SCAN can choose the wrong magnetic order, or give one to a crystal that really has none."], "caution": "Some of these results are doubtful; see the notes after them.", "values": {"formation_energy_eV_per_atom": -1.36, "energy_above_hull_meV_per_atom": 19, "cohesive_energy_eV_per_atom": 3.75, "band_gap_eV": 1.31, "gap_is_direct": false, "least_direct_gap_eV": 1.55, "density_g_per_cm3": 4.2, "volume_Å3_per_atom": 24.39, "magnetic_order": "ferromagnetic", "kind_of_order_is_decided_in_this_method": false, "net_moment_μB_per_formula_unit": 6.0, "dimensions_of_bonding": 3, "is_polar": false, "nearest_neighbours_Å": {"Cr–Se": 2.6, "Sc–Se": 2.71, "K–Se": 3.19}, "neighbours": {"K1": "6 Se (2 at 3.19 and 4 at 3.27 Å)", "K2": "6 Se (2 at 3.20, 2 at 3.25 and 2 at 3.28 Å)", "Sc": "6 Se (2 at 2.71 and 4 at 2.72 Å) [ScSe₆ octahedron, angles 84 to 96°]", "Cr": "6 Se at 2.60 Å [CrSe₆ octahedron, angles 83 to 94°]", "Se1": "2 Cr at 2.60 Å, 1 Sc at 2.71 Å and 3 K (1 at 3.19 and 2 at 3.25 Å)", "Se2": "2 Cr at 2.60 Å, 1 Sc at 2.72 Å and 3 K (1 at 3.20, 1 at 3.27 and 1 at 3.28 Å)"}, "shortest_distances_of_other_pairs_Å": {"K–K": 3.79, "Cr–Cr": 3.88, "Sc–Cr": 3.88}, "lowest_mixture_of_other_formulas": [{"formula": "KCrSe2", "space_group": "R-3m", "share_of_atoms": 0.667, "formation_energy_eV_per_atom": -1.127, "structure_is_by_analogy": true}, {"formula": "KScSe2", "space_group": "R-3m", "share_of_atoms": 0.333, "formation_energy_eV_per_atom": -1.881, "structure_is_by_analogy": true}], "energy_above_that_mixture_meV_per_atom": 19}, "structure": {"cell": {"a": 6.719, "b": 11.641, "c": 7.814, "beta": 106.72}, "sites": [["K", "2a", 0, 0, 0], ["K", "4g", 0, 0.3372, 0], ["Sc", "2d", 0, 0.5, 0.5], ["Cr", "4h", 0, 0.1669, 0.5], ["Se", "4i", 0.2153, 0, 0.6859], ["Se", "8j", 0.236, 0.3265, 0.6871]], "relaxed_in": "r²SCAN", "before_relaxation": {"source": "a calculated one from the Alexandria database", "space_group": "C2/m", "cell": {"a": 6.753, "b": 11.688, "c": 7.863, "beta": 106.65}, "sites": [["K", "2a", 0, 0, 0], ["K", "4g", 0, 0.3369, 0], ["Sc", "2d", 0, 0.5, 0.5], ["Cr", "4h", 0, 0.1669, 0.5], ["Se", "4i", 0.2135, 0, 0.6843], ["Se", "8j", 0.2359, 0.326, 0.6854]]}}, "notes_on_the_results": {"notes": ["Through its 6 Se, Sc shares edges with 6 Cr. Through its 6 Se, Cr shares edges with 3 Sc and 3 Cr. That count leaves out K.", "The formation energy is relative to bcc K, hcp Sc (ferromagnetic in r²SCAN, unlike the real metal; the moments lower that metal by about 40 meV per Sc atom), antiferromagnetic bcc Cr and trigonal Se.", "The magnetic order is undecided, since the lowest states are too close to rank with confidence.", "The gap depends on the order: in r²SCAN and on the same k-points, another state, with opposed spins and no net moment, has a gap that is 0.07 eV wider.", "The band gap is indirect, from Γ to a point near k = (0.28, 0.94, 0.26). Both edges of the gap belong to the majority spin. The least direct gap within one spin lies at a point near k = (0, 0.22, 0). Here k is in the reciprocal axes of the conventional cell.", "Without a U, the gap in r²SCAN of a compound with moments on an open d shell can be several times too narrow."]}, "run_times": {"relaxation_and_ground_state": ["The learned potential PET-OMat, first guess at the structure, which DFT may not use (12 atoms): 7 s on 4 vCPUs (AMD EPYC).", "r²SCAN single point, 14 runs: from 12 s (12 atoms, 3×3×3 k-mesh, light settings) to 45 s (24 atoms, 12 k-points, spin-polarised, light settings) on 4 vCPUs (Intel Xeon), summing to 6.9 min.", "r²SCAN single point, 6 runs (spin-polarised): from 13 s (24 atoms, 12 k-points, light settings) to 28 s (12 atoms, 180 k-points) on 16 vCPUs (Intel Xeon), summing to 2.2 min.", "r²SCAN relaxation (12 atoms, 32 k-points, spin-polarised, 5 steps): 15 s on 16 vCPUs (Intel Xeon).", "r²SCAN single point with band energies, 2 runs (12 atoms, 160 k-points, spin-polarised): 31 s (bands at 42 k-points) and 39 s (bands at 77 k-points) on 16 vCPUs (Intel Xeon).", "Together these used 87 vCPU-minutes."]}}